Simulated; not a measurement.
{"formula": "Ba3Rh2Zn", "space_group": "P2_1/c", "property": "relaxed structure and formation energy", "method": {"name": "r²SCAN", "program": "dft", "known_error": "On alloys and other crystals with few anions or none in our tests, it missed measured formation enthalpies by 0.05 eV per atom and volumes by 1.5% on average. Its competing phases and elements may have used any of our builds. Put on one zero, their energies agreed within 0.13 meV per atom in nine of ten, but about one magnetic run in fifty ended in another state."}, "notes": ["A learned potential took the relaxation's first steps, and DFT finished it. No distortion of lower symmetry was looked for, except any that an order of spins or orbitals brings, so the crystal may be unstable against one.", "The hull is built from a list of measured and predicted phases of these elements, in the same method. Most of those were relaxed by a learned potential and then loosely by DFT, which in a few left the potential's cell as it was.", "In our tests the cohesive energies of 22 transition metals missed by 0.4 eV per atom on average, and a compound carries its elements' errors in proportion.", "The states at the Fermi level are averaged over about 0.1 eV.", "A label such as Ba1 counts that element's sites, in the structure's order.", "The formation energy is relative to bcc Ba, fcc Rh and hcp Zn.", "Our list of phases has no other structure of this formula, so none was compared."], "structure": {"cell": {"a": 6.542, "b": 12.246, "c": 9.934, "beta": 109.23}, "sites": [["Ba", "4e", 0.1849, 0.2322, 0.3401], ["Ba", "4e", 0.2176, 0.5886, 0.9733], ["Ba", "4e", 0.2962, 0.5401, 0.5943], ["Rh", "4e", 0.2037, 0.519, 0.2671], ["Rh", "4e", 0.3721, 0.1433, 0.6566], ["Zn", "4e", 0.3929, 0.6958, 0.3197]], "relaxed_in": "r²SCAN", "before_relaxation": {"source": "a calculated one from the Alexandria database", "space_group": "P2_1/c", "cell": {"a": 6.579, "b": 12.244, "c": 10.134, "beta": 109.04}, "sites": [["Ba", "4e", 0.1779, 0.2319, 0.3389], ["Ba", "4e", 0.2219, 0.5903, 0.9754], ["Ba", "4e", 0.2955, 0.5402, 0.5972], ["Rh", "4e", 0.1957, 0.5161, 0.2688], ["Rh", "4e", 0.3692, 0.1416, 0.6499], ["Zn", "4e", 0.3948, 0.6941, 0.3216]]}}, "values": {"formation_energy_eV_per_atom": -0.3, "energy_above_hull_meV_per_atom": 14, "cohesive_energy_eV_per_atom": 3.38, "band_gap_eV": 0.0, "states_at_fermi_level_per_eV_per_atom": 0.33, "unenhanced_sommerfeld_coefficient_mJ_per_K2_per_mol_of_atoms": 0.79, "density_g_per_cm3": 6.04, "volume_Å3_per_atom": 31.31, "magnetic_order": "none", "dimensions_of_bonding": 3, "is_polar": false, "nearest_neighbours_Å": {"Rh–Zn": 2.46, "Ba–Rh": 2.94}, "neighbours": {"Ba1": "4 Rh (2 at 2.94 to 3.17 and 2 at 3.55 to 3.60 Å, the nearest two 134° apart) and 3 Zn (1 at 3.61, 1 at 3.64 and 1 at 3.70 Å)", "Ba2": "5 Rh at 3.07 to 3.70 Å, 2 Zn at 3.43 and 3.50 Å and 1 Ba at 3.75 Å", "Ba3": "3 Rh (1 at 2.98, 1 at 3.11 and 1 at 3.19 Å), 3 Zn (1 at 3.47, 1 at 3.55 and 1 at 3.87 Å) and 2 Ba at 3.84 and 3.86 Å", "Rh1": "1 Zn at 2.46 Å, 1 Rh at 2.68 Å (Zn–Rh–Rh 120°) and 6 Ba at 3.07 to 3.60 Å", "Rh2": "1 Zn at 2.46 Å, 1 Rh at 2.68 Å and 6 Ba at 2.94 to 3.70 Å", "Zn": "2 Rh at 2.46 Å (168° apart) and 8 Ba at 3.43 to 3.87 Å"}, "lowest_mixture_of_other_formulas": [{"formula": "Ba2Rh2Zn", "space_group": "R-3m", "share_of_atoms": 0.556, "formation_energy_eV_per_atom": -0.336, "structure_is_from": "Alexandria"}, {"formula": "Ba3Rh", "space_group": "C2/m", "share_of_atoms": 0.222, "formation_energy_eV_per_atom": -0.224, "structure_is_by_analogy": true}, {"formula": "Ba2RhZn", "space_group": "P6_3/mmc", "share_of_atoms": 0.222, "formation_energy_eV_per_atom": -0.351, "structure_is_from": "OQMD"}], "energy_above_that_mixture_meV_per_atom": 14}, "notes_on_the_results": {"notes": ["No lower state came from starting with parallel spins."]}, "run_times": {"relaxation_and_ground_state": ["The learned potential PET-MAD, first guess at the structure, which DFT may not use (24 atoms): 19 s on 4 vCPUs (AMD EPYC).", "r²SCAN single point (24 atoms, 12 k-points, spin-polarised): 60 s on 4 vCPUs (Intel Xeon).", "r²SCAN single point, 4 runs (24 atoms): from 11 s (48 k-points, light settings) to 31 s (48 k-points, spin-polarised, light settings) on 16 vCPUs (AMD EPYC), summing to 84 s.", "r²SCAN relaxation (24 atoms, 60 k-points, 6 steps): 37 s on 16 vCPUs (AMD EPYC).", "r²SCAN single point with band energies (24 atoms, 72 k-points, bands at 124 k-points): 62 s on 16 vCPUs (AMD EPYC).", "Together these used 54 vCPU-minutes."]}}